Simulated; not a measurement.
{"formula": "C28H22CuN8O6", "space_group": "P-1", "property": "magnetic ground state among collinear orders", "method": {"name": "r²SCAN+rVV10", "program": "dft", "known_error": "On insulators without a U in our tests, it told rightly whether a magnet has a net moment or is an antiferromagnet in 124 of 135, missed measured ordered moments by 0.4 μB on average, and gave an order to 9 of 22 that really have none. Its competing phases and elements may have used one too. Put on one zero, their energies agreed within 0.13 meV per atom in nine of ten, but about one magnetic run in fifty ended in another state."}, "notes": ["The moments are spins alone, and a site's is that within a sphere whose radius is about 0.4 of its atom's shortest bond.", "A label such as O3 counts that element's sites, in the structure's order.", "r²SCAN binds monovalent Cu in oxides too weakly against divalent Cu and the metal, by about 0.1 eV for each Cu atom in our test against measurement. So it makes Cu₂O unstable against CuO and Cu, though the real one is stable.", "Without a U, the gap in r²SCAN+rVV10 of a compound with moments on an open d shell can be several times too narrow."], "caution": "Some of these results are doubtful; see the notes after them.", "structure": {"cell": {"a": 6.569, "b": 8.713, "c": 10.794, "alpha": 99.99, "beta": 97.33, "gamma": 93.04}, "sites": [["Cu", "1a", 0, 0, 0], ["C", "2i", 0.0975, 0.6912, 0.3893], ["C", "2i", 0.1077, 0.1552, 0.2631], ["C", "2i", 0.1187, 0.2959, 0.4821], ["C", "2i", 0.22, 0.2475, 0.3709], ["C", "2i", 0.2324, 0.2099, 0.8869], ["C", "2i", 0.2727, 0.7146, 0.3234], ["C", "2i", 0.3151, 0.5996, 0.2248], ["C", "2i", 0.3874, 0.152, 0.1538], ["C", "2i", 0.395, 0.237, 0.8068], ["C", "2i", 0.4026, 0.852, 0.3593], ["C", "2i", 0.4252, 0.2937, 0.3669], ["C", "2i", 0.4329, 0.1236, 0.7054], ["C", "2i", 0.481, 0.6233, 0.1619], ["C", "2i", 0.5089, 0.244, 0.2569], ["O", "2i", 0.1374, 0.6179, 0.8941], ["O", "2i", 0.1612, 0.3232, 0.9506], ["O", "2i", 0.1828, 0.0665, 0.8897], ["N", "2i", 0.0548, 0.4234, 0.653], ["N", "2i", 0.0609, 0.7743, 0.4986], ["N", "2i", 0.1884, 0.1096, 0.156], ["N", "2i", 0.1946, 0.4172, 0.5723], ["H", "2i", 0.0518, 0.8819, 0.7377], ["H", "2i", 0.034, 0.6581, 0.9465], ["H", "2i", 0.0759, 0.5045, 0.7364], ["H", "2i", 0.1688, 0.5207, 0.9243], ["H", "2i", 0.2195, 0.491, 0.1969], ["H", "2i", 0.333, 0.0169, 0.6772], ["H", "2i", 0.333, 0.7232, 0.7512], ["H", "2i", 0.3691, 0.9396, 0.4367], ["H", "2i", 0.4495, 0.1113, 0.0669], ["H", "2i", 0.4865, 0.4678, 0.9127], ["H", "2i", 0.5174, 0.3676, 0.4476]], "relaxed_in": "r²SCAN+rVV10", "starting_structure": "a measured one from the Crystallography Open Database"}, "values": {"magnetic_order": "ferromagnetic", "kind_of_order_is_decided_in_this_method": false, "net_moment_μB_per_formula_unit": 1.0, "magnetisation_T": 0.019, "site_moments_μB": {"Cu": 0.64, "O3": 0.07, "N3": 0.06}}, "ground_state": {"method": "r²SCAN+rVV10", "program": "dft", "energy_above_hull_meV_per_atom": 209}, "notes_on_the_results": {"notes": ["The lowest orders that were compared lie within 1 meV per magnetic atom of each other, so in this method the crystal would order only below about 10 K, if at all, unless other pairs of spins couple more strongly.", "Its volume ends 8% smaller than in the measured structure from which it began. The calculation leaves out thermal and zero-point expansion.", "The magnetic order is undecided, since the lowest states are too close to rank with confidence. One of them has opposed spins and no net moment, and the values are for another.", "This is the lowest state found from nine collinear starts. With the full k-points, and relaxed only where that promised a gain, the best other state, in which the share of Cu–Cu pairs that are opposed is none at 6.57 Å, all at 8.71 Å and all at 10.79 Å, lies within 0.1 meV per Cu of it."]}}